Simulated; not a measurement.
{"formula": "Zr2Fe2GeSiC", "space_group": "Cm", "property": "altermagnetism and spin splitting", "method": {"name": "r²SCAN", "program": "dft", "known_error": "Its classing of a given order agreed with a second analysis for all 137 antiferromagnets in our tests, so it is as sure as the calculated order and structure."}, "notes": ["The remaining notes are on the crystal's structure and ground state.", "r²SCAN puts the magnetic metals Cr, Fe and Co too low in energy beside many of their compounds, so one that has been made can seem unstable, most of all where that element is among its competing phases.", "r²SCAN can give a metal moments that are too large, or that the real one lacks, and can choose the wrong order."], "values": {"is_altermagnet": false, "largest_spin_moment_within_a_sphere_μB": 2.2}, "structure": {"cell": {"a": 10.226, "b": 3.608, "c": 6.588, "beta": 124.24}, "sites": [["Zr", "2a", 0, 0, 0], ["Zr", "2a", 0.1288, 0, 0.5736], ["Fe", "2a", 0.3554, 0, 0.1907], ["Fe", "2a", 0.7672, 0, 0.3627], ["Ge", "2a", 0.4239, 0, 0.6225], ["Si", "2a", 0.7074, 0, 0.9509], ["C", "2a", 0.5632, 0, 0.2849]], "relaxed_in": "r²SCAN", "starting_structure": "a calculated one from the Open Quantum Materials Database"}, "ground_state": {"method": "r²SCAN", "program": "dft", "energy_above_hull_meV_per_atom": 65, "magnetic_order": "antiferromagnetic"}, "notes_on_the_results": {"notes": ["In the calculated order, spins are parallel out to 3.61 Å, and opposed in all of the Fe1–Fe2 pairs at 3.69 Å and in all at 5.16 Å. An element's sites are numbered as they come in the structure. The real crystal's pattern can be another.", "It isn't an altermagnet, since a translation takes one spin's atoms to the other's, which makes the two spins' bands the same at every k-point. None of the orders that were searched is one."]}}